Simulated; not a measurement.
{"formula": "C20H16Cl2O4S2", "space_group": "P-1", "property": "effective masses", "method": {"name": "r²SCAN+rVV10 without spin–orbit coupling or phonons, as the bare bands' conductivity masses, averaged over each edge's carriers at 300 K", "program": "The DFT code and BoltzTraP2 26.3.1"}, "notes": ["A carrier's mass is the harmonic mean over directions.", "The distance to the next band is the least at one k-point, among the states within 0.1 eV of the edge.", "Coordinates of k are in the reciprocal axes of the conventional cell.", "The remaining notes are on the crystal's structure and ground state.", "In a crystal of molecules, the gap in r²SCAN+rVV10 was typically 35 to 45% narrower than by G₀W₀ in our tests."], "structure": {"cell": {"a": 5.369, "b": 6.845, "c": 12.409, "alpha": 97.71, "beta": 92.68, "gamma": 92.99}, "sites": [["C", "2i", 0.0445, 0.0902, 0.41], ["C", "2i", 0.0401, 0.3014, 0.8091], ["C", "2i", 0.1095, 0.3107, 0.157], ["C", "2i", 0.1097, 0.6368, 0.8925], ["C", "2i", 0.126, 0.8267, 0.5189], ["C", "2i", 0.1672, 0.9227, 0.4279], ["C", "2i", 0.1784, 0.6467, 0.2422], ["C", "2i", 0.1861, 0.4443, 0.8768], ["C", "2i", 0.2541, 0.4543, 0.2259], ["C", "2i", 0.2549, 0.6491, 0.5451], ["H", "2i", 0.0825, 0.1586, 0.3382], ["H", "2i", 0.0989, 0.1513, 0.7958], ["H", "2i", 0.1673, 0.1607, 0.143], ["H", "2i", 0.175, 0.5935, 0.615], ["H", "2i", 0.2416, 0.5295, 0.4772], ["H", "2i", 0.3567, 0.4067, 0.9171], ["H", "2i", 0.4248, 0.4164, 0.2661], ["H", "2i", 0.4536, 0.686, 0.564], ["O", "2i", 0.4242, 0.9893, 0.2618], ["O", "2i", 0.4269, 0.262, 0.6267], ["S", "2i", 0.3689, 0.8317, 0.3256], ["Cl", "2i", 0.2937, 0.8163, 0.976]], "relaxed_in": "r²SCAN+rVV10", "starting_structure": "a measured one from the Crystallography Open Database"}, "values": {"electron_mass_mₑ": 8.7, "electron_masses_by_direction_mₑ": {"at 7° from [011]": 3.9, "at 24° from [1−11]": 19, "at 16° from the normal to the bc plane": 32}, "electron_density_of_states_mass_mₑ": 11, "effective_density_of_conduction_states_at_300_K_per_cm3": 9.5e+20, "conduction_bottom_at": "Γ", "distance_to_the_next_conduction_band_eV": 0.49, "hole_mass_mₑ": 3.1, "hole_masses_by_direction_mₑ": {"at 7° from [011]": 1.6, "at 21° from the normal to the bc plane": 5.0, "at 22° from [1−11]": 7.2}, "hole_density_of_states_mass_mₑ": 4.8, "effective_density_of_valence_states_at_300_K_per_cm3": 2.6e+20, "valence_top_at": "zone-boundary point k = (0.5, 0, −0.5)", "distance_to_the_next_valence_band_eV": 0.09}, "ground_state": {"method": "r²SCAN+rVV10", "program": "dft", "energy_above_hull_meV_per_atom": 242, "magnetic_order": "none"}, "notes_on_the_results": {"on_the_method": {"known_error": "We have no test on crystals of molecules or on bands as narrow as its electrons' and holes', whose masses depend strongly on the functional, and whose real carriers often hop as small polarons."}}, "run_times": {"this_property": ["r²SCAN+rVV10 single point with band energies, 6 runs (44 atoms, 24 k-points): from 8 s (bands at 1 k-point) to 36 s (bands at 320 k-points) on 16 vCPUs (AMD EPYC), summing to 2.2 min.", "BoltzTraP2, band interpolation and Boltzmann transport (44 atoms, 4 bands, 589 irreducible k-points): 7 s on 4 vCPUs (AMD EPYC).", "Together these used 36 vCPU-minutes."]}}